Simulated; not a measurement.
{"material": "amorphous Si₆₄Al₂₅P₁₁ oxide", "nominal_atomic_percent": {"Al": 8.53, "O": 65.87, "P": 3.75, "Si": 21.84}, "how_its_cells_were_made": "The learned potential PET-MAD-S 1.6 cooled 6 melts of about 98 atoms (starting temperature 4000 to 4400 K) at 88 to 96 K/ps, with its pressure corrected to DFT's, to 45% of their starting temperature, and then to 300 K in a few ps. VASP, in r²SCAN+rVV10 without spin, then relaxed each glass's atoms and volume at 0 K. Springs kept the hot anions from pairing. So fast a quench leaves more disorder than a real glass has, and the composition may really crystallise or unmix.", "cell": "Number 1 of 6. One cell's values scatter about the glass's.", "atoms_in_the_cell": {"Al": 8, "O": 66, "P": 4, "Si": 22}, "structure": {"method": "A learned potential's quench, last relaxed in r²SCAN+rVV10 by our DFT code.", "cubic_cell_side_angstrom": 11.387, "positions_angstrom": {"Al": [[1.09, 2.72, 1.09], [4.46, 7.59, 6.48], [3.26, 5.53, 1.84], [0.97, 11.31, 7.6], [8.93, 8.02, 9.78], [3.85, 9.79, 4.85], [1.42, 8.49, 5.28], [8.41, 9.58, 7.28]], "O": [[6.23, 9.67, 1.41], [10.06, 7.34, 10.83], [7.23, 8.3, 3.44], [6.92, 6.55, 5.05], [9.43, 10.87, 6.83], [6.08, 4.13, 4.88], [3.92, 5.42, 0.27], [1.54, 5.44, 2.38], [2.59, 2.98, 2.03], [0.63, 7.2, 8.61], [0.96, 6.11, 10.96], [2.04, 4.97, 8.88], [11.3, 0.79, 8.73], [9.85, 2.1, 7.17], [4.5, 5.96, 5.94], [5.85, 10.22, 10.27], [1.95, 1.35, 4.09], [0.04, 8.17, 6.21], [2.94, 2.52, 8.82], [9.1, 1.15, 4.78], [0.74, 9.73, 8.12], [7.95, 8.68, 5.83], [1.26, 7.52, 3.88], [5.49, 8.6, 5.27], [0.23, 7.48, 1.65], [5.23, 7.78, 11.21], [10.24, 5.33, 1.01], [9.54, 2.35, 9.66], [11.28, 11.25, 3.23], [2.55, 0.45, 7.37], [1.79, 10.21, 4.85], [1.74, 10.06, 1.97], [9.68, 8.56, 8.18], [0.94, 1.0, 1.08], [6.56, 1.53, 5.02], [11.02, 3.21, 1.95], [7.81, 1.56, 2.57], [3.99, 9.49, 3.18], [3.85, 9.94, 0.5], [9.04, 0.53, 0.14], [3.09, 8.52, 5.94], [5.49, 7.67, 7.84], [7.23, 10.77, 3.75], [8.67, 4.02, 2.3], [4.9, 0.59, 8.6], [8.75, 9.84, 1.83], [3.67, 0.51, 2.24], [4.43, 11.36, 5.21], [7.27, 1.0, 9.58], [4.36, 2.41, 3.94], [3.1, 7.15, 9.78], [0.14, 0.53, 5.87], [4.44, 2.18, 6.62], [2.82, 7.34, 1.91], [7.0, 10.33, 7.94], [6.67, 5.32, 7.33], [7.7, 2.73, 0.18], [4.27, 5.04, 3.15], [1.36, 3.25, 10.87], [0.25, 3.22, 8.51], [10.47, 5.15, 3.58], [8.66, 9.56, 10.55], [5.4, 5.74, 9.6], [6.14, 3.46, 2.24], [10.91, 10.21, 0.65], [7.68, 7.05, 9.15]], "P": [[1.45, 6.98, 2.49], [6.91, 8.07, 4.93], [10.58, 2.11, 8.56], [10.2, 4.46, 2.33]], "Si": [[1.73, 3.46, 9.35], [5.3, 9.36, 0.11], [3.05, 1.79, 2.97], [1.67, 6.4, 9.55], [3.71, 1.42, 7.89], [7.68, 0.91, 4.03], [0.48, 11.01, 1.67], [3.34, 10.3, 1.98], [5.25, 3.88, 3.51], [11.31, 8.41, 7.79], [6.35, 6.46, 8.5], [6.26, 11.19, 9.06], [7.6, 2.95, 1.78], [9.87, 0.81, 6.13], [5.99, 5.41, 5.87], [9.32, 10.32, 0.38], [4.39, 6.52, 10.6], [8.34, 1.6, 10.59], [7.34, 9.68, 2.55], [11.04, 6.58, 0.39], [4.97, 1.44, 5.29], [0.95, 0.14, 4.42]]}}, "density": {"method": "The volume that VASP's r²SCAN+rVV10 gave after the learned potential's quench.", "known_error": "It was 4% from the measured density (root mean square) in 45 oxide glasses and dense films.", "g_per_cm3": 2.26}, "thermal_conductivity": {"method": "Calculated by the harmonic theory of Allen and Feldman, in r²SCAN+rVV10 without spin, by our plane-wave PAW DFT code. That relaxed the cell's atoms again at its volume, to 0.003 eV/Å, and found its force constants by perturbation theory, at 500 eV and Γ. They were interpolated to 4×4×4 wavevectors, with the long-ranged forces of the Born charges. A mode's diffusivity sums its couplings to the others by the heat flux, and we gave that sum's delta function a Gaussian's standard deviation of 1.5 meV, which is four spacings of the lower half of the modes. The modes have Bose–Einstein statistics, and the structure is frozen at every temperature. Anharmonicity, the long free paths of sound waves, any electrons' heat and a film's interfaces are left out.", "known_error": "It usually reads low, and it failed its check on films. For about 55 bulk oxide glasses at room temperature, it gave a median 0.8 of the measured value, and 0.65 to 1.1 for eight in ten. About a quarter of those were measured as diffusivities, which we multiplied by our own heat capacities. For 19 oxide and nitride films the median was 0.8 too, but that range was 0.5 to 1.6, and it predicted the changes between one laboratory's films no better than assuming none. In–Zn and In–Ga–Zn oxides read 0.45 to 0.75, and no oxide of Hf or Zr could be checked. Other temperatures are nearly unchecked, and the cold values can be much lower still, as Si₃N₄'s was at 100 K.", "at_300_k_w_per_m_k": 0.877, "along_x_y_and_z_at_300_k_w_per_m_k": [0.986, 0.652, 0.991], "by_temperature_w_per_m_k": {"100 K": 0.436, "150 K": 0.606, "200 K": 0.725, "250 K": 0.812, "300 K": 0.877, "400 K": 0.966, "500 K": 1.02, "600 K": 1.06}}, "dielectric_response": {"method": "Perturbation theory in r²SCAN+rVV10 by our DFT code, on a shifted 2×2×2 mesh, with the ions' part from the harmonic modes at Γ. One soft mode can dominate that part in a cell.", "known_error": "These weren't themselves checked against measurements. In 356 oxide cells both constants were a median 2% above those of a method in VASP, whose static constant erred by about 25% against measured oxides. That one was 1.6 to 1.8 times too high for five of nine films with much La or Zr, and only 0.4 to 0.6 of the four highest measured constants, those of Nb₂O₅, SrTa₂O₆, LaLuO₃ and a bismuth borate.", "electronic_dielectric_constant": 2.18, "static_dielectric_constant": 4.39, "mean_born_charges_e": {"Al": 2.68, "O": -1.6, "P": 3.41, "Si": 3.22}}, "run_times": ["r²SCAN+rVV10 relaxation, perturbation theory with a field and Allen–Feldman sums in our DFT code (100 atoms): 442 s on 16 vCPUs (AMD EPYC)."]}